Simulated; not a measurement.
{"formula": "C20H44Li2N4", "space_group": "P-1", "property": "point defect", "of": {"defect": "Li vacancy"}, "method": {"name": "DD-RSH-CAM supercell at one k-point, with the atoms held where r²SCAN+rVV10 left them after a search in PBEsol, and corrected for its size", "program": "VASP 6.6.1, with our DFT code for the band gap and the permittivities, and pydefect 0.10.1 for the correction"}, "notes": ["Charges from +3 to −1 were calculated, in a supercell of 140 atoms whose images lie 9.5 Å apart. There, at one mean-value k-point, away from Γ, VASP relaxed 13 defect structures with PBEsol, and then, with r²SCAN+rVV10, the best at each charge that the defect held. A relaxation stops, often at its first step in the second functional, once it is predicted to gain under 4 meV more in the first or 8 meV in the second, and that gain is counted. One that runs out of steps may have up to 50 meV left. The size correction (after Kumagai and Oba) uses a static permittivity of 2.8 to 3.0 by axis.", "The remaining notes are on the crystal's structure and ground state.", "The gap in r²SCAN+rVV10 is typically 20 to 30% too narrow, by our tests."], "caution": "Some of these results are doubtful; see the notes after them.", "values": {"stable_charges": null, "transition_levels": null}, "structure": {"cell": {"a": 7.674, "b": 8.805, "c": 9.04, "alpha": 108.26, "beta": 111.68, "gamma": 91.66}, "sites": [["Li", "2i", 0.0519, 0.3752, 0.0087], ["C", "2i", 0.0004, 0.4388, 0.6948], ["C", "2i", 0.043, 0.2803, 0.5921], ["C", "2i", 0.0923, 0.0109, 0.9886], ["C", "2i", 0.1399, 0.8369, 0.5296], ["C", "2i", 0.1853, 0.5558, 0.8068], ["C", "2i", 0.2572, 0.2382, 0.2498], ["C", "2i", 0.2627, 0.8544, 0.4348], ["C", "2i", 0.2862, 0.6871, 0.3296], ["C", "2i", 0.3513, 0.191, 0.0186], ["C", "2i", 0.4223, 0.709, 0.2486], ["N", "2i", 0.1058, 0.5856, 0.2078], ["N", "2i", 0.1878, 0.1803, 0.0639], ["H", "2i", 0.0647, 0.9706, 0.8536], ["H", "2i", 0.0854, 0.5089, 0.4011], ["H", "2i", 0.1257, 0.3059, 0.5241], ["H", "2i", 0.1324, 0.2267, 0.6822], ["H", "2i", 0.1105, 0.9549, 0.5938], ["H", "2i", 0.1389, 0.2401, 0.2889], ["H", "2i", 0.1625, 0.6755, 0.8745], ["H", "2i", 0.1884, 0.9346, 0.0448], ["H", "2i", 0.1958, 0.9189, 0.3473], ["H", "2i", 0.2186, 0.7887, 0.6291], ["H", "2i", 0.2614, 0.5736, 0.7309], ["H", "2i", 0.2784, 0.5091, 0.9014], ["H", "2i", 0.3062, 0.1407, 0.8811], ["H", "2i", 0.3332, 0.362, 0.3018], ["H", "2i", 0.3532, 0.1608, 0.3032], ["H", "2i", 0.359, 0.6293, 0.425], ["H", "2i", 0.3651, 0.7728, 0.1592], ["H", "2i", 0.4018, 0.9268, 0.5244], ["H", "2i", 0.4165, 0.3176, 0.0637], ["H", "2i", 0.4494, 0.5925, 0.1792], ["H", "2i", 0.4605, 0.1249, 0.077], ["H", "2i", 0.4412, 0.2201, 0.6548]], "relaxed_in": "r²SCAN+rVV10", "starting_structure": "a measured one from the Crystallography Open Database"}, "ground_state": {"method": "r²SCAN+rVV10", "program": "our DFT code", "energy_above_hull_meV_per_atom": 102, "magnetic_order": "none"}, "notes_on_the_results": {"notes": ["VASP then ran DD-RSH-CAM on three of the defect's structures and on the perfect cell, with the atoms held. Those are the states that were stable in r²SCAN or might become so, and the hybrid hasn't tested any other charge. The valence-band top is the perfect cell's highest level, moved by r²SCAN's step from its k-point to the true top, and the gap of 6.6 eV is DD-RSH-CAM's by our DFT code. DD-RSH-CAM's share of exact exchange falls from 100% at short range to 39% at long range, which is the inverse of the crystal's electronic permittivity, and is half way between at 0.4 Å.", "Its levels in DD-RSH-CAM aren't settled, since not every run finished soundly.", "Counting from the valence-band top, the study from r²SCAN+rVV10's energies, in HSE06's gap of 4.3 eV, has (0/−1) at 1.63 eV. That puts (0/−1) 2.70 eV below HSE06's conduction-band bottom.", "These further numbers aren't settled. By DD-RSH-CAM's own states, at 0 and −1, (0/−1) lies 2.95 eV above the valence-band top.", "The remaining notes are on the crystal's structure and ground state.", "Its volume ends 6% smaller than in the measured structure from which it began. The calculation leaves out thermal and zero-point expansion."], "on_the_method": {"known_error": "This sort of defect wasn't checked systematically, but donors' levels deeper than 0.1 eV were 0.4 eV from measured ones on average, and anion vacancies' 0.2 eV."}}, "run_times": {"this_property": ["Our DFT code, r²SCAN DFPT permittivity and Born charges with their ground state (70 atoms, 3×3×3 k-mesh, further k-points of its own for the field's response): 38 s on 16 vCPUs (Intel Xeon).", "Our DFT code, RPA@r²SCAN dielectric matrix at one q-point with its ground state (70 atoms, 1 k-point, 2,218 empty bands, 100 eV screening cutoff): 94 s on 16 vCPUs (Intel Xeon).", "Our DFT code, DD-RSH-CAM single point (70 atoms, 12 k-points): 1.8 min on 16 vCPUs (AMD EPYC).", "Our DFT code, DD-RSH-CAM's screened stand-in single point with band energies (70 atoms, 12 k-points, bands at 4 k-points): 4.3 min on 16 vCPUs (Intel Xeon).", "Our DFT code, r²SCAN single point, 2 runs (70 atoms): 7 s (3×3×3 k-mesh) and 21 s (80 k-points) on 16 vCPUs (AMD EPYC).", "Our DFT code, r²SCAN single point with band energies, 3 runs (70 atoms, 3×3×3 k-mesh): from 16 s (bands at 59 k-points) to 35 s (bands at 107 k-points) on 16 vCPUs (AMD EPYC), summing to 73 s.", "Our DFT code, HSE06 single point with band energies (70 atoms, 12 k-points, bands at 3 k-points): 2.4 min on 16 vCPUs (AMD EPYC).", "Our DFT code, r²SCAN single point with band energies (70 atoms, 36 k-points, bands at 4 k-points): 6 s on 16 vCPUs (AMD EPYC).", "Our DFT code, r²SCAN DFPT Γ-point phonons, permittivity and Born charges with their ground state (70 atoms, 3×3×3 k-mesh, further k-points of its own for the field's response): 1.7 min on 16 vCPUs (AMD EPYC).", "pydefect, finite-size charge corrections, 13 runs: 2 to 3 s each on 4 vCPUs, summing to 28 s.", "Its runs, timed or not, include those on the perfect crystal, and the semilocal search for the defect's structures."]}}